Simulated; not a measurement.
{"formula": "Ce5Tl3", "space_group": "I4/mcm", "property": "magnetic moments under pressure", "method": {"name": "r²SCAN, from cells of slightly less and more volume with the shape and atoms relaxed, at 0 K", "program": "dft", "known_error": "In our tests of r²SCAN on three strongly magnetic metals, the net moment's fall with pressure was within 12% of the measured one in two of them, but three times too small in YFe₂, and in 29 crystals whose d ln m/d ln V was 1 or more, another meta-GGA found no magnetic order in half, and typically differed by a factor of two in the rest."}, "notes": ["The values leave out spin–orbit coupling.", "The remaining notes are on the crystal's structure and ground state.", "r²SCAN leaves the 4f electron of trivalent Ce at the Fermi level, which can make an insulator a metal. A partly filled 4f shell has several states in r²SCAN, and a calculation can end in one that is up to 0.1 eV per atom above the lowest.", "r²SCAN can give a metal moments that are too large, or that the real one lacks, and can choose the wrong order."], "caution": "Some of these results are doubtful; see the notes after them.", "values": {"log_moment_slope_with_log_volume": null, "hydrostatic_bulk_modulus_GPa": null}, "structure": {"cell": {"a": 12.742, "c": 6.167}, "sites": [["Ce", "4b", 0, 0.5, 0.25], ["Ce", "16k", 0.0866, 0.222, 0], ["Tl", "4a", 0, 0, 0.25], ["Tl", "8h", 0.1598, 0.6598, 0]], "relaxed_in": "r²SCAN", "starting_structure": "a calculated one from the Open Quantum Materials Database"}, "ground_state": {"method": "r²SCAN", "program": "dft", "energy_above_hull_meV_per_atom": 0, "magnetic_order": "ferromagnetic"}, "notes_on_the_results": {"notes": ["Under pressure the energy jumps in a strained cell, as it does where the electrons end in another state, so no slope is given.", "Its elastic constants didn't settle whether the structure is mechanically stable, and these results are for it with its symmetry kept.", "The remaining notes are on the crystal's structure and ground state.", "Learned potentials relaxed some other structures of this formula and put them higher, and DFT didn't calculate them, so one may still be lower."]}, "run_times": {"this_property": ["r²SCAN relaxation in a fixed cell, 7 runs (16 atoms, 180 k-points, spin-polarised): from 4.5 min (4 steps) to 46 min (3 steps) on 16 vCPUs, summing to 2.2 h."]}}